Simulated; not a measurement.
{"subject": "Diffusion of one Rh adatom at a B step (with a triangular microfacet) of Ru(0001)", "series": ["Adatoms at a B step (with a triangular microfacet) of Ru(0001), in which the adatom changes", "Rh adatoms at a B step (with a triangular microfacet) of metals' close-packed faces, in which the substrate's metal changes"], "substrate": "The cell has Ru₁₀₈ and one adatom, in 8.07 × 19.12 Å at 90°, and is 24.6 Å high. It was cut from the hcp crystal (a = 2.691 Å in PBEsol, and r²SCAN+rVV10's c/a of 1.577), with close-packed rows along x, and its lowest 54 atoms are held. The slab is the vicinal (1 0 -1 8) face, whose straight steps have no kinks and lie only four or five rows apart. The clean slab was relaxed in each semilocal method, also from one random shake, which found nothing lower by over 0.02 eV. No other reconstruction was tried, whatever the real face does.", "method": {"PBEsol": "Plane-wave PAW in the DFT code, with a cutoff of 420 eV (the middle of a smooth one), 4 × 2 k-points shifted off Γ, Gaussian smearing of 0.15 eV extrapolated to zero, and a dipole correction. Sites and saddles were run without spin, unless a test of each found a lower magnetic state. Each site and saddle is converged to 0.03 eV/Å on DFT's own forces, and each saddle's DFT curvature along its path is negative or nearly zero, unless a doubt says otherwise. Forces had an SCF tolerance of 1e-6 eV an atom, which is looser than the default. Each energy had the default, and the program's search for lower electronic states. In a magnetic slab that search keeps the order of the slab's moments.", "r²SCAN+rVV10": "Converged in the same way at its own lattice constant (+0.2%), with a cutoff of 450 eV. Its points began at PBEsol's, and it had no search of its own for other sites or paths.", "RPBE": "Converged in the same way at its own lattice constant (+1.6%), with a cutoff of 420 eV. Its points began at PBEsol's, and it had no search of its own for other sites or paths.", "search": "The learned potential PET-MAD-S v1.6.0, corrected to this case's 33 PBEsol points, proposed the structures. From 17 unlike places it found 8 sites and traced 5 paths between sites, and 3 exchanges with one surface atom, of which DFT followed the lowest if it came within about 0.6 eV of the hops. Every energy here is DFT's, but which sites a saddle joins, and the stability of each point in other directions, rest on that corrected potential.", "left_out": "The energies have no zero-point or thermal part, and no spin–orbit coupling. The cell is neutral, and the surface has no defects but those named."}, "known_errors": ["Against 5 measured barriers along steps, r²SCAN+rVV10's median error is 35% (0.27 eV), and against 10 measured Ehrlich–Schwoebel barriers it is 0.15 eV (120% of their mean size), with 0.68 eV the worst. PBEsol's are 39% and 136%, and RPBE's 30% and 98%. Always guessing the median measured value would err by 18% and 0.05 eV (44%), so both miss our marks. It was noticed afterwards that one measured descent probably counts from a trap at the step's brink. Counted so, r²SCAN+rVV10's median error falls to 0.10 eV (85%), which still misses. Real steps have kinks, at which descent can be easier. On flat faces, mostly of metals, r²SCAN+rVV10's barriers have a median error of 26% against 87 measurements, which misses our mark of 20%.", "Against 26 measured adsorption energies of metal atoms, nearly all on metals, r²SCAN+rVV10's median error is 26% (0.53 eV; always guessing the measured median gives 15%), and it binds too strongly in 21. That misses our mark of 10%.", "A harder search from other starts, begun on another potential, was made for 7 random cases of this sort (1 slower one had not ended, and may do worse). It changed none of 27 barriers by over 0.03 eV, and 1 more had a value in only one of the searches. Rearranged structures are only met by chance, and it met one over 0.1 eV below the usual search's lowest in none of those cases.", "In 4 random cases at steps, one more layer with a finer k-mesh and more vacuum changed barriers by a mean of 0.02 eV (4% of their mean size) and at most 0.05 eV, and adsorption energies by a mean of 0.01 eV (1% or less of their mean size) and at most 0.01 eV. It changed one case's Ehrlich–Schwoebel barriers by more, from +0.09 to -0.06 eV by a hop, and from -0.07 to -0.16 by exchange. Wider terraces weren't tried. "], "meanings": "An adsorption energy is from the clean slab and the free atom, and is negative where the atom binds. The terrace's hop runs along the step, between the first and second rows behind the edge's own. A barrier for descending counts from the lowest site at the brink, or from the terrace's if the brink has none. An Ehrlich–Schwoebel barrier is the descent's saddle less that of the terrace's hop. In an exchange the adatom takes the place of an atom of the edge, and pushes it out to the step's foot. Exchange on the terrace and along the foot isn't covered, though on some (100) faces it is the terrace's easier move.", "doubts": ["Some of these results are doubtful; see the notes after them."], "energies_eV": {"barrier for hopping along the step's foot": {"PBEsol": 0.584, "r²SCAN+rVV10": 0.55, "RPBE": 0.495}, "barrier for descending by a hop": {"PBEsol": 0.514, "r²SCAN+rVV10": 0.49, "RPBE": 0.393}, "Ehrlich–Schwoebel barrier, by a hop": {"PBEsol": 0.204, "r²SCAN+rVV10": 0.207, "RPBE": 0.115}, "barrier for descending by exchange": {"PBEsol": 0.785, "r²SCAN+rVV10": 0.648, "RPBE": 0.738}, "Ehrlich–Schwoebel barrier, by exchange": {"PBEsol": 0.475, "r²SCAN+rVV10": 0.364, "RPBE": 0.46}, "energy at the step's foot, from the terrace": {"PBEsol": -0.768, "r²SCAN+rVV10": -0.696, "RPBE": -0.556}, "adsorption energy at the step's foot": {"PBEsol": -6.466, "r²SCAN+rVV10": -5.578, "RPBE": -4.916}}, "agreement_between_methods": ["The barrier for hopping along the step's foot spans 0.089 eV among these 3 methods, or 16% of their mean size.", "The adsorption energy at the step's foot spans 1.550 eV among these 3 methods, or 27% of their mean size.", "Of descent by a hop and descent by exchange, descent by a hop is lower in PBEsol, r²SCAN+rVV10 and RPBE.", "They agree on the sign of each energy that more than one of them gives."], "rates_per_second": {"about": "At 25, 100, 250 and 400 °C, for crossing one copy of that saddle from the site that its barrier counts from, by transition-state theory with no tunnelling or recrossing. Every method takes PBEsol's prefactors, which treat the adatom alone, on a held slab, as a quantum harmonic oscillator. The prefactors haven't been checked against measurements, and an error of 0.1 eV in a barrier changes a rate 49-fold at 25 °C and 5.6-fold at 400 °C.", "hopping on the terrace": {"prefactor": "3.6e12, 3.5e12, 3.5e12, 3.5e12 (from vibrations of 3.1, 3.2 and 6.0 THz at the site, and 2.8 and 5.9 THz across the saddle)", "PBEsol": "2.2e4, 9.7e5, 7.3e7, 8.1e8", "r²SCAN+rVV10": "2.9e4, 1.2e6, 8.6e7, 9.1e8", "RPBE": "1.4e5, 4.3e6, 2.1e8, 1.9e9", "fastest_over_slowest": "6.5, 4.4, 2.9, 2.3"}, "hopping along the step's foot": {"prefactor": "1.3e12, 1.3e12, 1.3e12, 1.3e12 (from vibrations of 1.7, 3.1 and 5.8 THz at the site, and 4.7 and 5.3 THz across the saddle)", "PBEsol": "1.7e2, 1.6e4, 3.0e6, 5.4e7", "r²SCAN+rVV10": "6.4e2, 4.7e4, 6.4e6, 9.6e7", "RPBE": "5.4e3, 2.6e5, 2.2e7, 2.5e8", "fastest_over_slowest": "32, 16, 7.2, 4.6"}, "descending by a hop": {"prefactor": "1.9e12, 1.9e12, 1.9e12, 1.9e12 (from vibrations of 2.5, 2.8 and 6.0 THz at the site, and 3.7 and 6.3 THz across the saddle)", "PBEsol": "3.8e3, 2.1e5, 2.1e7, 2.6e8", "r²SCAN+rVV10": "9.6e3, 4.5e5, 3.5e7, 4.0e8", "RPBE": "4.2e5, 9.1e6, 3.0e8, 2.1e9", "fastest_over_slowest": "1.1e2, 43, 15, 8.1"}, "descending by exchange": {"prefactor": "3.6e12, 3.5e12, 3.5e12, 3.5e12 (assumed to be that for hopping on the terrace, so these rates may be tenfold off or more)", "PBEsol": "1.9e-1, 8.9e1, 9.7e4, 4.7e6", "r²SCAN+rVV10": "4.0e1, 6.3e3, 2.0e6, 5.0e7", "RPBE": "1.2e0, 3.8e2, 2.7e5, 1.1e7", "fastest_over_slowest": "2.1e2, 71, 21, 11"}}, "sites_and_saddles_in_PBEsol": {"terrace site": {"nearest_neighbours_A": "3 Ru at 2.43", "distance_beyond_the_edge's_row_A": -3.75, "height_over_the_edge's_row_A": 1.83, "most_displaced_atom_of_the_slab": "Ru, by 0.14 Å", "adatom's_Bader_charge_e": -0.17, "adatom's_Hirshfeld_moment_muB": 0.0, "change_in_the_work_function_eV": -0.22, "atoms_around_the_adatom_A": "Rh 0.00 0.00 0.00; Ru -1.44 -0.45 -1.90; Ru 0.00 2.02 -1.34; Ru 1.44 -0.45 -1.90; Ru -2.70 1.90 -1.42; Ru 2.70 1.90 -1.42; Ru 0.00 -2.67 -2.44; Ru 0.00 0.83 -3.74"}, "saddle on the terrace": {"nearest_neighbours_A": "2 Ru at 2.40, 1 Ru at 2.68", "distance_beyond_the_edge's_row_A": -3.18, "height_over_the_edge's_row_A": 1.94, "most_displaced_atom_of_the_slab": "Ru, by 0.11 Å", "adatom's_Bader_charge_e": -0.16, "adatom's_Hirshfeld_moment_muB": 0.0, "change_in_the_work_function_eV": -0.21, "adatom's_rough_share_of_the_motion_along_the_path": 0.92, "atoms_around_the_adatom_A": "Rh 0.00 0.00 0.00; Ru -0.41 -0.99 -2.15; Ru 1.06 1.46 -1.59; Ru -1.67 1.36 -1.60; Ru 2.34 -0.92 -2.14; Ru -0.34 3.55 -1.17; Ru -3.05 -0.93 -2.16; Ru 1.00 0.31 -3.99"}, "site at the brink": {"energy_over_the_terrace_site_eV": 0.176, "nearest_neighbours_A": "2 Ru at 2.45, 1 Ru at 2.46", "distance_beyond_the_edge's_row_A": -1.45, "height_over_the_edge's_row_A": 1.89, "most_displaced_atom_of_the_slab": "Ru, by 0.10 Å", "adatom's_Bader_charge_e": -0.17, "adatom's_Hirshfeld_moment_muB": 0.0, "change_in_the_work_function_eV": -0.2, "atoms_around_the_adatom_A": "Rh 0.00 0.00 0.00; Ru -1.41 -0.40 -1.96; Ru 1.41 -0.40 -1.97; Ru 0.00 1.89 -1.57; Ru -2.70 1.83 -1.50; Ru 2.70 1.83 -1.50; Ru 0.00 -2.64 -2.49; Ru 0.00 0.85 -3.82"}, "saddle of the descent by a hop": {"energy_over_the_terrace_site_eV": 0.69, "nearest_neighbours_A": "2 Ru at 2.33", "distance_beyond_the_edge's_row_A": 0.94, "height_over_the_edge's_row_A": 1.58, "most_displaced_atom_of_the_slab": "Ru, by 0.12 Å", "adatom's_Bader_charge_e": -0.16, "adatom's_Hirshfeld_moment_muB": 0.0, "change_in_the_work_function_eV": -0.17, "adatom's_rough_share_of_the_motion_along_the_path": 0.99, "atoms_around_the_adatom_A": "Rh 0.00 0.00 0.00; Ru -1.47 -0.56 -1.72; Ru 1.47 -0.56 -1.72; Ru 0.00 -2.73 -2.20; Ru 0.00 0.78 -3.48; Ru -2.70 -2.74 -2.22; Ru 2.70 -2.74 -2.22; Ru -4.04 -0.58 -1.76; Ru -2.70 0.79 -3.48; Ru 2.70 0.79 -3.48"}, "saddle of the descent by exchange": {"energy_over_the_terrace_site_eV": 0.961, "nearest_neighbours_A": "1 Ru at 2.36, 1 Ru at 2.41, 1 Ru at 2.54", "distance_beyond_the_edge's_row_A": -0.72, "height_over_the_edge's_row_A": 1.36, "most_displaced_atom_of_the_slab": "Ru, by 1.19 Å, with its neighbours 1 Rh at 2.36, 1 Ru at 2.37, 1 Ru at 2.54, 1 Ru at 2.61 Å", "adatom's_Bader_charge_e": -0.21, "adatom's_Hirshfeld_moment_muB": 0.0, "change_in_the_work_function_eV": -0.1, "adatom's_rough_share_of_the_motion_along_the_path": 0.4, "atoms_around_the_adatom_A": "Rh 0.00 0.00 0.00; Ru 0.55 2.11 -0.91; Ru -1.26 -1.23 -1.65; Ru 1.56 -1.18 -1.61; Ru -2.49 0.98 -1.13; Ru 2.85 1.08 -1.18; Ru 0.18 0.07 -3.46; Ru -1.13 2.36 -2.88; Ru 0.18 -3.47 -2.16; Ru 1.56 2.38 -3.03"}, "site at the step's foot": {"energy_over_the_terrace_site_eV": -0.768, "nearest_neighbours_A": "1 Ru at 2.50, 2 Ru at 2.62, 2 Ru at 2.63", "distance_beyond_the_edge's_row_A": 2.32, "height_over_the_edge's_row_A": 0.01, "most_displaced_atom_of_the_slab": "Ru, by 0.07 Å", "adatom's_Bader_charge_e": -0.2, "adatom's_Hirshfeld_moment_muB": 0.0, "change_in_the_work_function_eV": -0.04, "atoms_around_the_adatom_A": "Rh 0.00 0.00 0.00; Ru 0.00 -0.94 -2.32; Ru 1.35 1.33 -1.81; Ru -1.35 1.33 -1.81; Ru 1.35 -2.19 -0.51; Ru -1.35 -2.19 -0.51; Ru 2.71 -0.91 -2.27; Ru -2.71 -0.91 -2.27; Ru 0.00 3.64 -1.33; Ru 0.00 1.06 -4.02"}, "saddle along the step's foot": {"energy_over_the_terrace_site_eV": -0.184, "nearest_neighbours_A": "2 Ru at 2.40, 2 Ru at 2.77", "distance_beyond_the_edge's_row_A": 2.29, "height_over_the_edge's_row_A": 0.06, "most_displaced_atom_of_the_slab": "Ru, by 0.12 Å", "adatom's_Bader_charge_e": -0.14, "adatom's_Hirshfeld_moment_muB": 0.0, "change_in_the_work_function_eV": -0.06, "adatom's_rough_share_of_the_motion_along_the_path": 0.96, "atoms_around_the_adatom_A": "Rh 0.00 0.00 0.00; Ru 0.00 -2.34 -0.54; Ru 0.00 1.42 -1.94; Ru 1.34 -0.87 -2.26; Ru -1.34 -0.87 -2.26; Ru 2.69 -2.23 -0.54; Ru -2.69 -2.23 -0.54; Ru -2.68 1.37 -1.87; Ru 2.68 1.37 -1.87; Ru 1.34 3.69 -1.39; Ru -1.34 3.69 -1.39"}}, "clean_surface": {"work_function_eV": {"PBEsol": 4.85, "r²SCAN+rVV10": 4.81, "RPBE": 4.54}, "largest_Hirshfeld_moment_of_an_atom_muB": {"PBEsol": 0.0, "r²SCAN+rVV10": 0.88, "RPBE": 0.0}}, "free_atom": {"moment_muB": {"PBEsol": 3.0, "r²SCAN+rVV10": 3.0, "RPBE": 3.0}}, "notes_on_the_results": {"doubts": ["For the saddle on the terrace, the program warned in r²SCAN+rVV10 that a lower magnetic order may exist.", "For the terrace site, saddle on the terrace, saddle of the descent by a hop and saddle of the descent by exchange, the program warned in r²SCAN+rVV10 that it couldn't confirm the electronic state as the lowest.", "The clean slab is magnetic in r²SCAN+rVV10 (up to 0.88 μB on an atom), but not in PBEsol and RPBE. That magnetism may be an error of the functional, which its values then carry."]}, "run_times": ["r²SCAN+rVV10 relaxation of a bulk metal in the DFT code (2 atoms): 12 s on 8 vCPUs (AMD EPYC).", "r²SCAN+rVV10 relaxation of a clean slab (108 atoms): 201 s on one H100.", "PBEsol relaxation of a bulk metal in the DFT code (2 atoms): 8 s on 8 vCPUs (AMD EPYC).", "PBEsol relaxation of a clean slab, 2 runs (108 atoms): 13 to 35 s each on one H100.", "search for sites and paths on the learned potential PET-MAD-S v1.6.0 (109 atoms): 458 s on 8 vCPUs (AMD EPYC).", "PBEsol single points that steer the search in the DFT code, 8 runs (109 atoms): 9 to 26 s each on one H100.", "search for sites and paths on the learned potential PET-MAD-S v1.6.0, corrected to the DFT points so far, 5 runs (109 atoms): 199 to 324 s each on 8 vCPUs (AMD EPYC, Intel Xeon).", "PBEsol points that settle a minimum, and its search for lower states, in the DFT code, 3 runs (109 atoms): 36 to 76 s each on one H100.", "PBEsol points that settle a saddle, and its search for lower states, in the DFT code, 4 runs (109 atoms): 49 to 69 s each on one H100.", "PBEsol single point of a clean slab, with the search for lower states, in the DFT code (108 atoms): 27 s on one H100.", "PBEsol states of a free atom in the DFT code (1 atoms): 15 s on 8 vCPUs (AMD EPYC).", "PBEsol single points for the adatom's vibrations in the DFT code, 6 runs (109 atoms): 25 to 31 s each on one H100.", "r²SCAN+rVV10 single point of a clean slab, with the search for lower states, in the DFT code (108 atoms): 150 s on one H100.", "r²SCAN+rVV10 states of a free atom in the DFT code (1 atoms): 35 s on 8 vCPUs (AMD EPYC).", "r²SCAN+rVV10 points that settle a minimum, and its search for lower states, in the DFT code, 3 runs (109 atoms): 161 to 281 s each on one H100.", "r²SCAN+rVV10 points that settle a saddle, and its search for lower states, in the DFT code, 4 runs (109 atoms): 196 to 349 s each on one H100.", "RPBE relaxation of a bulk metal in the DFT code (2 atoms): 8 s on 8 vCPUs (AMD EPYC).", "RPBE relaxation of a clean slab, 2 runs (108 atoms): 15 to 30 s each on one H100.", "RPBE single point of a clean slab, with the search for lower states, in the DFT code (108 atoms): 28 s on one H100.", "RPBE states of a free atom in the DFT code (1 atoms): 13 s on 8 vCPUs (AMD EPYC).", "RPBE points that settle a minimum, and its search for lower states, in the DFT code, 3 runs (109 atoms): 45 to 63 s each on one H100.", "RPBE points that settle a saddle, and its search for lower states, in the DFT code, 4 runs (109 atoms): 51 to 57 s each on one H100."]}